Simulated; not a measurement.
{"title": "Selective deposition: binding and first reactions of Hf(MeCp)₂Me(OMe) [methoxo(methyl)bis(methylcyclopentadienyl)hafnium] on Si(100)-(2×1), with one NH₂ and one H on each dimer, and every NH₂ on the same side of the row", "notation": "A star marks what is bound to the surface. MeCp is methylcyclopentadienyl, Me is methyl and OMe is methoxo.", "series": [{"series": "Selective deposition: Hf(MeCp)₂Me(OMe) [methoxo(methyl)bis(methylcyclopentadienyl)hafnium] on each surface", "what_changes": "the surface"}, {"series": "Selective deposition: each precursor on Si(100)-(2×1), with one NH₂ and one H on each dimer, and every NH₂ on the same side of the row", "what_changes": "the precursor"}], "method": {"slab": "The slab was cut from the bulk crystal, with 7 atomic layers and an H-capped back. The lowest 2 layers and their H are held. The top's arrangement is the lowest in DFT of several that annealing with the learned potential PET-MAD-S proposed. For this record DFT relaxed all but the 32 held atoms of the slab's 88 (Si₅₆N₄H₂₈), in a periodic cell of 10.87 by 10.87 Å at 90° (1.18 nm²) that is 35 Å high.", "dft": "Plane-wave PAW DFT, with a cutoff of 540 eV (around which the plane waves fade out), a 2×2 mesh of k-points shifted from Γ by 0.5 and 0.5 of a step, Gaussian smearing of 0.01 eV and a dipole correction. Each gas is one molecule in a box, at the same cutoff. Structures were converged on r²SCAN+rVV10's own forces, to 0.03 eV/Å unless a doubt says otherwise, by our optimiser, in which a learned potential only chooses the next point. Each energy is then a single point with a search for lower electronic states, magnetic ones included. The values in HSE06-D3(BJ), optB88-vdW, rev-vdW-DF2 and ωB97M-V are such single points on r²SCAN+rVV10's structures, and not those methods' own minima or saddles.", "search_for_poses": "Poses of the whole molecule were proposed by the learned potential PET-MAD-S 1.6.0 and another learned potential, from 240 starts and by brief heating. DFT relaxed 7 of the lowest. The bound state is the lowest that stayed whole, of those and of the reactions' own starts, and a lower one may exist.", "search_for_reactions": "The sorts of reaction were chosen by rule, from the molecule's groups and the face's sites. Each was searched with the potential PET-MAD (PET-MAD-S 1.6, learned from r²SCAN without spin), with D3(BJ) added, from many docked starts at a few sites of each kind and from the lowest poses, by climbing from half-made bonds and by driving them. A second search with a learned potential proposed further paths. DFT followed the likeliest paths of the likeliest sorts, going by their tops and by how firmly their products are held. A product is its own path's, and a lower one may lie at another site. A saddle has a negative curvature in DFT, and was followed down on both sides. No barrier was searched for between the gas, the bound state and a path's own start. A lower path, or another reaction altogether, may exist.", "warnings": "The optimiser's points go through the program's interface for dynamics, which can warn of a trajectory's energy whenever the search jumps to an unrelated structure. A real change of electronic state at a given structure shows against its single point, and is then listed as a doubt.", "states": "All of these are r²SCAN+rVV10's, unless a key names another method. An atom's number is its place in the cell, and a bonded neighbour is any atom within about 1.3 times the sum of the covalent radii, which at a saddle can be a mere contact. Energies count from the surface before the step, with any arriving gas far away. An imaginary wavenumber is from DFT's curvature along a direction that the optimiser's model gave, so its size is a lower limit. Bader's charges are left out where their basins were doubtful, and on a slab with covalent bonds between like atoms, where their signs can mislead. Löwdin's are on another scale, and are too positive by the electrons that their orbitals miss, as their mean shows. A slab's gap and edges are those of the whole thin slab at its k-points, surface states and underside included, so they aren't the material's own. Those points omit Γ, so they can overstate even the slab's gap, and serve only to compare states. Where a molecule has no bound empty level, its LUMO is a state of its box. The dipole is the whole cell's, and is positive where its positive end is on top. Lists of vibrations hold the other atoms still, and so can give a smaller imaginary one. Positions are those of the molecule and the atoms that hold it, with the vacuum along +z."}, "known_errors": ["This method's transition states missed our check against measurements: r²SCAN+rVV10 put 18 of 19, mostly of small molecules on silicon and metals, lower against the gas than experiments do, and was off by 0.38 eV on average (76% of their mean size, or 3.7 decades in a rate at 250 °C), and rev-vdW-DF2 by 0.30 eV (59%). A second check judged r²SCAN+rVV10's mean errors by pass marks that we fixed beforehand. Its measurements are mostly of small molecules, and its desorptions mostly of weakly bound ones, near 200 K. The 55 free-energy barriers to desorption from metals were 22% off, mostly too high, which passes, but is no better than guessing one value for all (rev-vdW-DF2 was 30% off, mostly too low, and misses). Without Au and Ag r²SCAN+rVV10's error is 32%, which would miss. The 31 on bare oxides and graphite were 18% off, which passes (rev-vdW-DF2 was 29% off, and misses). The 20 prefactors of desorption were 1.5 decades off, mostly too high, which only just passes, but is no better than guessing one value for all. The 16 free-energy barriers to a first reaction on metals were 26% off, mostly too low, which misses (rev-vdW-DF2 was 26% off, mostly too low, and misses). The 14 free-energy barriers to a layer's decomposition on metals were 51% off, mostly too high, which misses, and is no better than guessing one value for all (rev-vdW-DF2 was 50% off, and misses). The worst was four times too high, in a perfect layer that left its fragments no free site, and 3 more layers gave no value. The 10 chances that a precursor reacts at a collision were 4.2 decades off, too high in 8, which misses, and is no better than guessing one value for all (rev-vdW-DF2 was 4.0 decades off, too high in 8, and misses). About half of those references are our estimates from the dose that saturates a face, whereas the calculation is for its best site. The 12 chances that H₂ or CH₄ reacts at a collision with a metal were 1.6 decades off, too high in 12, which passes (rev-vdW-DF2 was 1.0 decades off, too high in 10, and passes). The 43 full layers' densities were 27% off, which misses. On metals the outcome was right for 42 of 43 molecules that react on heating, and 18 of 27 that leave whole, which misses. Another 5 of its slowest cases hadn't ended. No rate was checked for a precursor of Mo, Ru or Hf, on a native oxide, or for any precursor on a layer.", "In r²SCAN+rVV10, 39 bound states moved by 0.02 eV on average (1% of the binding), and by 0.2 eV at most. The tops of 34 fastest reactions moved by 0.11 eV (11% of the barrier): four were lower by 0.1 to 0.5 eV, and three were higher, the worst by 0.8 and 1.2 eV. Once a slower reaction's top fell by 0.5 eV, which made it the fastest. Both searches share their potentials and their rules for sites, so they can miss the same path.", "Outside the rates, energies are electronic ones, extrapolated to no smearing, with no zero-point, thermal or entropy terms and no spin–orbit coupling. They hold for this slab and coverage, and the slab's size wasn't varied for this case.", "The face is one ideal slab, without steps, defects or impurities other than any that its description names, and it carries one such molecule in each cell.", "These are calculated steps on ideal slabs, and no forecast of whether or where a film grows, even where the methods agree. A rule that we built on such steps called 22 of 50 published cases of selective deposition rightly (44%), where always saying “no selectivity” gets 25."], "doubts": ["Some of these results are doubtful; see the notes after them."], "binding": {"value": {"quantity": "adsorption energy, which is negative where it binds. With its sign turned it's the barrier to desorption, if none lies in the way of adsorption", "eV": {"r²SCAN+rVV10": -0.83, "HSE06-D3(BJ)": -0.91, "optB88-vdW": -1.02, "rev-vdW-DF2": -0.76, "ωB97M-V": -0.93}, "agreement": "The slab's 5 methods with dispersion agree on the sign, and span 0.26 eV, or 31% of r²SCAN+rVV10's value."}, "relaxed_poses_above_the_lowest_in_r²SCAN+rVV10_eV": "0.00, 0.00, 0.01, 0.06, 0.06, 0.11, 0.16. These are the relaxations' own energies, before any search for a lower magnetic state.", "held_by": "2 hydrogen bonds between its O and the face's H", "shortest_distances_Å": {"its O to the face's H": 1.98}, "states": {"the surface alone": {"bonded_neighbours_Å": {"H75": "N73 1.01", "H78": "N76 1.01"}, "loewdin_charges_e": {"H75": 0.33, "H78": 0.33, "mean of all atoms": 0.04}, "gap_eV": {"r²SCAN+rVV10": 1.51, "HSE06-D3(BJ)": 1.96}, "band_edges_from_the_vacuum_eV": {"r²SCAN+rVV10": {"highest_filled": -4.52, "lowest_empty": -3.01}, "HSE06-D3(BJ)": {"highest_filled": -4.82, "lowest_empty": -2.86}}, "dipole_e_Å": 0.43}, "the free molecule": {"bonded_neighbours_Å": {"Hf89": "O121 1.93, 11 C at 2.26 to 2.56", "O121": "C120 1.39, Hf89 1.93"}, "loewdin_charges_e": {"Hf89": 1.31, "O121": -0.49, "mean of all atoms": 0.04}, "homo_lumo_gap_eV": {"r²SCAN+rVV10": 4.4, "HSE06-D3(BJ)": 5.19}}, "the bound molecule": {"bonded_neighbours_Å": {"H75": "N73 1.02", "H78": "N76 1.02", "Hf89": "O121 1.97, 11 C at 2.25 to 2.60", "O121": "C120 1.41, Hf89 1.97"}, "loewdin_charges_e": {"H75": 0.31, "H78": 0.31, "Hf89": 1.32, "O121": -0.51, "mean of all atoms": 0.04}, "gap_eV": {"r²SCAN+rVV10": 1.54, "HSE06-D3(BJ)": 1.99}, "dipole_e_Å": 0.65}}, "vibrations": {"method": "r²SCAN+rVV10, harmonic, with imaginary wavenumbers written as negative", "moving_atoms": "C14H22HfO", "zero_point_energy_less_the_reactants_eV": 0.05, "wavenumbers_per_cm": [3347, 3321, 3241, 3230, 3221, 3211, 3210, 3206, 3201, 3198, 3105, 3102, 3078, 3074, 3072, 3062, 3043, 3036, 3016, 3010, 2985, 2968, 1522, 1520, 1497, 1492, 1489, 1483, 1481, 1473, 1464, 1445, 1439, 1436, 1434, 1421, 1411, 1403, 1399, 1381, 1376, 1265, 1261, 1259, 1255, 1241, 1218, 1179, 1167, 1165, 1103, 1094, 1085, 1070, 1066, 1054, 1050, 1046, 1045, 998, 991, 952, 948, 909, 905, 872, 870, 862, 859, 815, 812, 803, 797, 683, 645, 642, 642, 635, 629, 627, 621, 616, 563, 473, 448, 364, 341, 340, 336, 300, 286, 281, 268, 263, 238, 220, 212, 178, 174, 170, 158, 147, 135, 131, 124, 109, 83, 68, 56, 44, 35, 28, 16, 13]}, "positions_Å": "N73 2.49 5.33 16.49; H75 2.99 5.89 17.18; N76 5.69 8.34 16.57; H78 5.11 7.82 17.23; Hf89 4.24 6.42 20.11; C90 2.57 5.03 21.34; C91 1.79 5.97 20.63; C92 0.79 5.65 19.57; C93 2.10 7.25 21.17; C94 3.03 7.08 22.21; C95 3.33 5.71 22.32; H96 2.56 3.96 21.17; H97 -0.22 5.70 19.97; H98 0.94 4.63 19.19; H99 0.85 6.33 18.72; H100 1.68 8.19 20.83; H101 3.46 7.87 22.81; H102 4.02 5.26 23.02; C103 5.74 5.28 18.42; C104 6.65 5.85 19.34; C105 7.72 6.84 19.05; C106 6.44 5.20 20.59; C107 5.43 4.22 20.42; C108 4.97 4.29 19.09; H109 5.64 5.56 17.38; H110 8.62 6.33 18.68; H111 8.01 7.39 19.94; H112 7.41 7.55 18.28; H113 6.97 5.41 21.50; H114 5.06 3.56 21.19; H115 4.21 3.68 18.63; C116 5.32 8.27 20.75; H117 5.98 8.60 19.94; H118 4.60 9.07 20.93; H119 5.94 8.19 21.66; C120 2.74 8.33 18.03; O121 3.58 7.28 18.46; H122 3.19 9.30 18.29; H123 1.75 8.28 18.50; H124 2.60 8.28 16.95"}, "reactions": [{"sort": "exchange of its Me with the face's N–H", "equation": "N–H* + Hf(MeCp)₂Me(OMe) → N–Hf(MeCp)₂(OMe)* + CH₄", "reacting_bonds": {"where_the_path's_search_began": "at an NH₂ bonded to one Si, with that group's own hydrogen", "bonds_to_form": ["H87–C116", "Hf89–N86"], "bonds_to_break": ["N86–H87", "Hf89–C116"]}, "outcome": "One saddle was found on the path.", "values": [{"quantity": "barrier, from the bound molecule to the highest saddle", "eV": {"r²SCAN+rVV10": 1.11, "HSE06-D3(BJ)": 1.12, "optB88-vdW": 1.12, "rev-vdW-DF2": 1.1, "ωB97M-V": 1.22}, "agreement": "The slab's 5 methods with dispersion span 0.12 eV, or 11% of r²SCAN+rVV10's value."}, {"quantity": "energy of the highest saddle, from the reactants apart", "eV": {"r²SCAN+rVV10": 0.28, "HSE06-D3(BJ)": 0.21, "optB88-vdW": 0.1, "rev-vdW-DF2": 0.34, "ωB97M-V": 0.29}, "agreement": "The slab's 5 methods with dispersion agree on the sign, and span 0.24 eV, or 86% of r²SCAN+rVV10's value."}, {"quantity": "reaction energy with all the products on the surface, from the reactants apart", "eV": {"r²SCAN+rVV10": -1.64, "HSE06-D3(BJ)": -1.77, "optB88-vdW": -1.86, "rev-vdW-DF2": -1.54, "ωB97M-V": -1.76}, "agreement": "The slab's 5 methods with dispersion agree on the sign, and span 0.32 eV, or 20% of r²SCAN+rVV10's value."}, {"quantity": "reaction energy with the by-product in the gas, from the reactants apart", "eV": {"r²SCAN+rVV10": -1.55, "HSE06-D3(BJ)": -1.67, "optB88-vdW": -1.72, "rev-vdW-DF2": -1.47, "ωB97M-V": -1.63}, "agreement": "The slab's 5 methods with dispersion agree on the sign, and span 0.25 eV, or 16% of r²SCAN+rVV10's value."}, {"quantity": "desorption energy of the by-product, which includes the surface's relaxation afterwards, with no barrier searched for", "eV": {"r²SCAN+rVV10": 0.09, "HSE06-D3(BJ)": 0.1, "optB88-vdW": 0.15, "rev-vdW-DF2": 0.07, "ωB97M-V": 0.13}, "agreement": "The slab's 5 methods with dispersion agree on the sign, and span 0.08 eV, about a value near zero."}], "states": [{"state": "the path's start", "is": "a minimum", "energy_eV": -0.16, "lengths_Å": {"H87–C116": 2.45, "Hf89–N86": 2.55, "N86–H87": 1.02, "Hf89–C116": 2.34}, "bonded_neighbours_Å": {"N86": "H87 1.02, H88 1.02, Si56 1.81, Hf89 2.55", "H87": "N86 1.02", "Hf89": "O121 2.08, 11 C at 2.34 to 2.62, N86 2.55", "C116": "H117 1.09, H118 1.10, H119 1.10, Hf89 2.34"}, "loewdin_charges_e": {"N86": -0.74, "H87": 0.31, "Hf89": 1.32, "C116": -0.78, "mean of all atoms": 0.04}, "gap_eV": {"r²SCAN+rVV10": 1.54, "HSE06-D3(BJ)": 1.99}, "dipole_e_Å": 0.32}, {"state": "the saddle", "is": "a saddle", "energy_eV": 0.28, "lengths_Å": {"H87–C116": 1.46, "Hf89–N86": 2.32, "N86–H87": 1.24, "Hf89–C116": 2.65}, "angles_deg": {"N86–H87–C116": 173, "Hf89–C116–H87": 55, "H87–N86–Hf89": 67, "C116–Hf89–N86": 65}, "imaginary_wavenumber_per_cm": 1127, "bonded_neighbours_Å": {"N86": "H88 1.02, H87 1.24, Si56 1.76, Hf89 2.32", "H87": "N86 1.24, Hf89 2.16", "Hf89": "O121 2.03, H87 2.16, N86 2.32, 11 C at 2.47 to 2.65", "C116": "H119 1.09, H118 1.09, H117 1.10, Hf89 2.65"}, "loewdin_charges_e": {"N86": -0.82, "H87": 0.26, "Hf89": 1.35, "C116": -0.78, "mean of all atoms": 0.04}, "gap_eV": {"r²SCAN+rVV10": 1.54, "HSE06-D3(BJ)": 1.99}, "dipole_e_Å": 0.64}, {"state": "the path's end", "is": "a minimum", "energy_eV": -1.64, "lengths_Å": {"H87–C116": 1.09, "Hf89–N86": 2.1, "N86–H87": 4.11, "Hf89–C116": 5.07}, "bonded_neighbours_Å": {"N86": "H88 1.02, Si56 1.75, Hf89 2.10", "H87": "C116 1.09", "Hf89": "O121 1.99, N86 2.10, 10 C at 2.50 to 2.61", "C116": "H118 1.09, H117 1.09, H119 1.09, H87 1.09"}, "loewdin_charges_e": {"N86": -0.86, "H87": 0.18, "Hf89": 1.35, "C116": -0.64, "mean of all atoms": 0.04}, "gap_eV": {"r²SCAN+rVV10": 1.54, "HSE06-D3(BJ)": 1.99}, "dipole_e_Å": 0.73}, {"state": "the surface after the step", "is": "a minimum", "lengths_Å": {"Hf89–N86": 2.11}, "bonded_neighbours_Å": {"N86": "H88 1.02, Si56 1.74, Hf89 2.11", "Hf89": "O121 1.98, N86 2.11, 10 C at 2.50 to 2.60"}, "loewdin_charges_e": {"N86": -0.86, "Hf89": 1.33, "mean of all atoms": 0.04}, "gap_eV": {"r²SCAN+rVV10": 1.52, "HSE06-D3(BJ)": 1.96}, "band_edges_from_the_vacuum_eV": {"r²SCAN+rVV10": {"highest_filled": -4.06, "lowest_empty": -2.54}, "HSE06-D3(BJ)": {"highest_filled": -4.32, "lowest_empty": -2.36}}, "dipole_e_Å": 0.75}, {"state": "the leaving gas", "is": "a molecule of CH₄", "lengths_Å": {"H87–C116": 1.09}, "bonded_neighbours_Å": {"H87": "C116 1.09", "C116": "H119 1.09, H118 1.09, H87 1.09, H117 1.09"}, "loewdin_charges_e": {"H87": 0.21, "C116": -0.65, "mean of all atoms": 0.04}, "homo_lumo_gap_eV": {"r²SCAN+rVV10": 9.73, "HSE06-D3(BJ)": 10.18}}], "vibrations_at_its_top": {"method": "r²SCAN+rVV10, harmonic, with imaginary wavenumbers written as negative", "moving_atoms": "C14H23HfNO", "zero_point_energy_less_the_reactants_eV": -0.03, "wavenumbers_per_cm": [3473, 3247, 3238, 3237, 3228, 3223, 3221, 3212, 3210, 3207, 3115, 3100, 3099, 3083, 3074, 3066, 3019, 3016, 3008, 2997, 2995, 2942, 1634, 1533, 1527, 1526, 1503, 1496, 1485, 1482, 1474, 1473, 1454, 1453, 1448, 1443, 1414, 1412, 1403, 1395, 1382, 1376, 1374, 1284, 1275, 1275, 1261, 1256, 1193, 1185, 1163, 1094, 1088, 1084, 1071, 1069, 1064, 1059, 1045, 1041, 1031, 993, 991, 952, 948, 923, 911, 895, 887, 873, 869, 837, 826, 816, 812, 804, 737, 689, 646, 644, 628, 626, 622, 621, 614, 524, 457, 444, 351, 344, 342, 335, 328, 313, 308, 294, 282, 271, 261, 248, 235, 217, 208, 203, 176, 166, 152, 141, 135, 113, 111, 87, 79, 68, 63, 54, 47, 35, 27, -1128]}, "positions_Å": {"the saddle": "Si56 0.51 2.12 15.07; N86 -0.08 2.18 16.72; H87 0.11 1.19 17.45; H88 -1.09 2.36 16.70; Hf89 0.62 2.76 18.85; C90 2.39 2.83 20.71; C91 2.76 3.84 19.80; C92 2.83 5.30 20.09; C93 3.13 3.19 18.60; C94 2.96 1.80 18.76; C95 2.49 1.57 20.08; H96 2.07 2.99 21.73; H97 2.22 5.87 19.38; H98 3.86 5.66 20.00; H99 2.48 5.52 21.10; H100 3.49 3.68 17.71; H101 3.16 1.05 18.01; H102 2.27 0.61 20.52; C103 -1.36 4.12 19.77; C104 -2.00 3.02 19.15; C105 -3.03 3.08 18.08; C106 -1.58 1.86 19.85; C107 -0.70 2.24 20.89; C108 -0.56 3.66 20.83; H109 -1.46 5.15 19.46; H110 -4.01 3.30 18.51; H111 -3.13 2.13 17.55; H112 -2.82 3.86 17.35; H113 -1.89 0.85 19.63; H114 -0.22 1.58 21.59; H115 0.03 4.27 21.49; C116 0.40 0.16 18.44; H117 -0.45 -0.44 18.09; H118 1.30 -0.32 18.04; H119 0.41 0.04 19.52; C120 -0.14 5.24 17.10; O121 0.76 4.55 17.91; H122 -0.85 4.58 16.59; H123 0.40 5.80 16.32; H124 -0.72 5.98 17.67", "the surface after the step": "Si56 0.48 2.21 15.12; N86 -0.14 2.61 16.70; H88 -1.10 2.92 16.53; Hf89 0.31 3.00 18.72; C90 2.01 2.17 20.40; C91 2.81 2.71 19.37; C92 3.75 3.86 19.48; C93 2.55 1.95 18.20; C94 1.65 0.90 18.54; C95 1.32 1.03 19.89; H96 1.97 2.54 21.42; H97 3.27 4.72 19.94; H98 4.13 4.16 18.51; H99 4.61 3.58 20.11; H100 3.01 2.12 17.24; H101 1.27 0.15 17.86; H102 0.65 0.39 20.45; C103 -1.81 4.29 19.31; C104 -2.29 3.06 18.82; C105 -3.24 2.89 17.69; C106 -1.82 2.04 19.69; C107 -1.11 2.67 20.75; C108 -1.09 4.05 20.51; H109 -1.98 5.25 18.84; H110 -4.26 2.96 18.07; H111 -3.16 1.92 17.20; H112 -3.13 3.68 16.95; H113 -2.03 0.99 19.61; H114 -0.65 2.17 21.59; H115 -0.59 4.80 21.11; C120 0.63 6.15 18.58; O121 1.06 4.82 18.60; H122 0.07 6.38 17.67; H123 1.50 6.83 18.62; H124 -0.01 6.39 19.44"}}, {"sort": "exchange of its OMe with the face's N–H", "equation": "N–H* + Hf(MeCp)₂Me(OMe) → N–Hf(MeCp)₂Me* + MeOH", "reacting_bonds": {"where_the_path's_search_began": "at an NH₂ bonded to one Si, with that group's own hydrogen", "bonds_to_form": ["H87–O121", "Hf89–N86"], "bonds_to_break": ["N86–H87"], "bonds_free_to_break_or_stay": ["Hf89–O121"]}, "outcome": "One saddle was found on the path. The product has a lower form, which a learned potential found and DFT relaxed, and the way to it wasn't calculated.", "doubts": ["Some of these results are doubtful; see the notes after them."], "values": [{"quantity": "barrier, from the bound molecule to the highest saddle", "eV": {"r²SCAN+rVV10": 1.14, "HSE06-D3(BJ)": 1.11, "optB88-vdW": 1.13, "rev-vdW-DF2": 1.13, "ωB97M-V": 1.14}, "agreement": "The slab's 5 methods with dispersion span 0.03 eV, or 3% of r²SCAN+rVV10's value."}, {"quantity": "energy of the highest saddle, from the reactants apart", "eV": {"r²SCAN+rVV10": 0.32, "HSE06-D3(BJ)": 0.2, "optB88-vdW": 0.11, "rev-vdW-DF2": 0.37, "ωB97M-V": 0.22}, "agreement": "The slab's 5 methods with dispersion agree on the sign, and span 0.26 eV, or 81% of r²SCAN+rVV10's value."}, {"quantity": "reaction energy with all the products on the surface, from the reactants apart", "eV": {"r²SCAN+rVV10": -0.06, "HSE06-D3(BJ)": -0.29, "optB88-vdW": -0.29, "rev-vdW-DF2": -0.01, "ωB97M-V": -0.27}, "agreement": "The slab's 5 methods with dispersion agree on the sign, and span 0.28 eV, about a value near zero."}, {"quantity": "reaction energy with the by-product in the gas, from the reactants apart", "eV": {"r²SCAN+rVV10": 0.41, "HSE06-D3(BJ)": 0.14, "optB88-vdW": 0.23, "rev-vdW-DF2": 0.41, "ωB97M-V": 0.23}, "agreement": "The slab's 5 methods with dispersion agree on the sign, and span 0.27 eV, or 66% of r²SCAN+rVV10's value."}, {"quantity": "the same, with the product in its settled form", "eV": {"r²SCAN+rVV10": 0.16, "HSE06-D3(BJ)": -0.08, "optB88-vdW": 0.0, "rev-vdW-DF2": 0.18, "ωB97M-V": -0.01}, "agreement": "The slab's 5 methods with dispersion disagree on the sign, and span 0.26 eV, or 162% of r²SCAN+rVV10's value."}, {"quantity": "desorption energy of the by-product, which includes the surface's relaxation afterwards, with no barrier searched for", "eV": {"r²SCAN+rVV10": 0.47, "HSE06-D3(BJ)": 0.43, "optB88-vdW": 0.52, "rev-vdW-DF2": 0.42, "ωB97M-V": 0.5}, "agreement": "The slab's 5 methods with dispersion agree on the sign, and span 0.10 eV, or 21% of r²SCAN+rVV10's value."}], "states": [{"state": "the saddle", "is": "a saddle", "energy_eV": 0.32, "lengths_Å": {"H87–O121": 1.09, "Hf89–N86": 2.33, "N86–H87": 1.43, "Hf89–O121": 2.34}, "angles_deg": {"N86–H87–O121": 139, "Hf89–O121–H87": 81, "H87–N86–Hf89": 76, "O121–Hf89–N86": 61}, "imaginary_wavenumber_per_cm": 332, "bonded_neighbours_Å": {"N86": "H88 1.02, Si56 1.75, Hf89 2.33", "H87": "O121 1.09", "Hf89": "11 C at 2.28 to 2.60, N86 2.33, O121 2.34", "O121": "H87 1.09, C120 1.42, Hf89 2.34"}, "loewdin_charges_e": {"N86": -0.87, "H87": 0.35, "Hf89": 1.31, "O121": -0.53, "mean of all atoms": 0.04}, "gap_eV": {"r²SCAN+rVV10": 1.53, "HSE06-D3(BJ)": 1.97}, "dipole_e_Å": 0.7}, {"state": "the path's end", "is": "a minimum", "energy_eV": -0.06, "lengths_Å": {"H87–O121": 0.97, "Hf89–N86": 2.12, "N86–H87": 2.42, "Hf89–O121": 3.83}, "bonded_neighbours_Å": {"N86": "H88 1.02, Si56 1.76, Hf89 2.12", "H87": "O121 0.97", "Hf89": "N86 2.12, 11 C at 2.26 to 2.59", "O121": "H87 0.97, C120 1.42"}, "loewdin_charges_e": {"N86": -0.86, "H87": 0.39, "Hf89": 1.27, "O121": -0.52, "mean of all atoms": 0.04}, "gap_eV": {"r²SCAN+rVV10": 1.52, "HSE06-D3(BJ)": 1.97}, "dipole_e_Å": 0.73}, {"state": "the surface after the step", "is": "a minimum", "lengths_Å": {"Hf89–N86": 2.1}, "bonded_neighbours_Å": {"N86": "H88 1.02, Si56 1.74, Hf89 2.10", "Hf89": "N86 2.10, 11 C at 2.25 to 2.60"}, "loewdin_charges_e": {"N86": -0.85, "Hf89": 1.27, "mean of all atoms": 0.04}, "gap_eV": {"r²SCAN+rVV10": 1.51, "HSE06-D3(BJ)": 1.95}, "band_edges_from_the_vacuum_eV": {"r²SCAN+rVV10": {"highest_filled": -4.18, "lowest_empty": -2.67}, "HSE06-D3(BJ)": {"highest_filled": -4.44, "lowest_empty": -2.49}}, "dipole_e_Å": 0.67}, {"state": "the settled product", "bonded_neighbours_Å": {"N86": "H88 1.02, Si56 1.74, Hf89 2.08", "Hf89": "N86 2.08, 11 C at 2.26 to 2.57"}, "loewdin_charges_e": {"N86": -0.84, "Hf89": 1.24, "mean of all atoms": 0.04}, "gap_eV": {"r²SCAN+rVV10": 1.51, "HSE06-D3(BJ)": 1.95}, "dipole_e_Å": 0.73}], "notes_on_the_results": {"doubts": ["Another proposed path, which might be lower, came to nothing in DFT. The path has a hump, at which no saddle was found."]}}, {"sort": "exchange of its Me with the face's Si–H", "equation": "Si–H* + Hf(MeCp)₂Me(OMe) → Si–Hf(MeCp)₂(OMe)* + CH₄", "reacting_bonds": {"where_the_path's_search_began": "at a SiH bonded to three Si, with that group's own hydrogen", "bonds_to_form": ["H80–C116", "Hf89–Si52"], "bonds_to_break": ["Si52–H80", "Hf89–C116"]}, "outcome": "One saddle was found on the path. The product has a lower form, which a learned potential found and DFT relaxed, and the way to it wasn't calculated.", "values": [{"quantity": "barrier, from the bound molecule to the highest saddle", "eV": {"r²SCAN+rVV10": 1.59, "HSE06-D3(BJ)": 1.46, "optB88-vdW": 1.62, "rev-vdW-DF2": 1.51, "ωB97M-V": 1.83}, "agreement": "The slab's 5 methods with dispersion span 0.37 eV, or 23% of r²SCAN+rVV10's value."}, {"quantity": "energy of the highest saddle, from the reactants apart", "eV": {"r²SCAN+rVV10": 0.76, "HSE06-D3(BJ)": 0.55, "optB88-vdW": 0.6, "rev-vdW-DF2": 0.75, "ωB97M-V": 0.91}, "agreement": "The slab's 5 methods with dispersion agree on the sign, and span 0.36 eV, or 47% of r²SCAN+rVV10's value."}, {"quantity": "energy of the path's last minimum, from the reactants apart. It lies near or above the products apart, and no barrier between the two is known", "eV": {"r²SCAN+rVV10": -0.21, "HSE06-D3(BJ)": -0.48, "optB88-vdW": -0.37, "rev-vdW-DF2": -0.14, "ωB97M-V": -0.41}, "agreement": "The slab's 5 methods with dispersion agree on the sign, and span 0.34 eV, or 162% of r²SCAN+rVV10's value."}, {"quantity": "reaction energy with the by-product in the gas, from the reactants apart", "eV": {"r²SCAN+rVV10": -0.7, "HSE06-D3(BJ)": -0.95, "optB88-vdW": -0.83, "rev-vdW-DF2": -0.65, "ωB97M-V": -0.8}, "agreement": "The slab's 5 methods with dispersion agree on the sign, and span 0.30 eV, or 43% of r²SCAN+rVV10's value."}, {"quantity": "the same, with the product in its settled form", "eV": {"r²SCAN+rVV10": -0.88, "HSE06-D3(BJ)": -1.15, "optB88-vdW": -1.03, "rev-vdW-DF2": -0.85, "ωB97M-V": -1.0}, "agreement": "The slab's 5 methods with dispersion agree on the sign, and span 0.30 eV, or 34% of r²SCAN+rVV10's value."}], "notes": ["HSE06-D3(BJ)'s values are less sure, since the program warned of the path's end (dispersion reference change)."], "states": [{"state": "the saddle", "is": "a saddle", "energy_eV": 0.76, "lengths_Å": {"H80–C116": 1.34, "Hf89–Si52": 4.14, "Si52–H80": 2.0, "Hf89–C116": 2.41}, "angles_deg": {"Si52–H80–C116": 146, "Hf89–C116–H80": 73, "H80–Si52–Hf89": 22, "C116–Hf89–Si52": 50}, "imaginary_wavenumber_per_cm": 1002, "bonded_neighbours_Å": {"Si52": "Si44 2.38, Si43 2.39, Si49 2.44", "H80": "C116 1.34", "Hf89": "O121 1.94, H117 2.30, 11 C at 2.41 to 2.56", "C116": "H119 1.09, H118 1.09, H117 1.11, H80 1.34, Hf89 2.41"}, "loewdin_charges_e": {"Si52": -0.24, "H80": 0.13, "Hf89": 1.33, "C116": -0.71, "mean of all atoms": 0.04}, "gap_eV": {"r²SCAN+rVV10": 1.5, "HSE06-D3(BJ)": 1.9}, "dipole_e_Å": 1.33, "other_bonds_since_the_reactants": "Hf89–H117 formed"}, {"state": "the path's end", "is": "a minimum", "energy_eV": -0.21, "lengths_Å": {"H80–C116": 1.09, "Hf89–Si52": 3.06, "Si52–H80": 2.78, "Hf89–C116": 3.68}, "bonded_neighbours_Å": {"Si52": "Si44 2.43, Si43 2.45, Si49 2.48, Hf89 3.06", "H80": "C116 1.09", "Hf89": "O121 1.93, 10 C at 2.47 to 2.57, Si52 3.06", "C116": "H80 1.09, H118 1.09, H117 1.09, H119 1.09"}, "loewdin_charges_e": {"Si52": -0.21, "H80": 0.17, "Hf89": 1.22, "C116": -0.6, "mean of all atoms": 0.04}, "gap_eV": {"r²SCAN+rVV10": 1.51, "HSE06-D3(BJ)": 1.95}, "dipole_e_Å": 1.16}, {"state": "the surface after the step", "is": "a minimum", "lengths_Å": {"Hf89–Si52": 2.93}, "bonded_neighbours_Å": {"Si52": "Si44 2.43, Si43 2.44, Si49 2.46, Hf89 2.93", "Hf89": "O121 1.92, 10 C at 2.46 to 2.55, Si52 2.93"}, "loewdin_charges_e": {"Si52": -0.2, "Hf89": 1.21, "mean of all atoms": 0.04}, "gap_eV": {"r²SCAN+rVV10": 1.52, "HSE06-D3(BJ)": 1.97}, "band_edges_from_the_vacuum_eV": {"r²SCAN+rVV10": {"highest_filled": -3.64, "lowest_empty": -2.11}, "HSE06-D3(BJ)": {"highest_filled": -3.89, "lowest_empty": -1.93}}, "dipole_e_Å": 1.03}, {"state": "the settled product", "bonded_neighbours_Å": {"Si52": "Si44 2.41, Si43 2.43, Si49 2.47, Hf89 2.92", "Hf89": "O121 1.95, 10 C at 2.46 to 2.55, Si52 2.92"}, "loewdin_charges_e": {"Si52": -0.21, "Hf89": 1.2, "mean of all atoms": 0.04}, "gap_eV": {"r²SCAN+rVV10": 1.52, "HSE06-D3(BJ)": 1.97}, "dipole_e_Å": 1.14}]}], "other_sorts_that_were_searched": [{"sort": "a swap of its Me for the hydrogen of the face's Si–H", "equation": "Si–H* + Hf(MeCp)₂Me(OMe) → Si–Me* + HfH(MeCp)₂(OMe)", "outcome": "The potential ranked it behind those above, so DFT didn't follow it."}, {"sort": "exchange of its OMe with the face's Si–H", "equation": "Si–H* + Hf(MeCp)₂Me(OMe) → Si–Hf(MeCp)₂Me* + MeOH", "outcome": "The potential ranked it behind those above, so DFT didn't follow it."}, {"sort": "a swap of its OMe for the hydrogen of the face's Si–H", "equation": "Si–H* + Hf(MeCp)₂Me(OMe) → Si–OMe* + HfH(MeCp)₂Me", "outcome": "The potential ranked it behind those above, so DFT didn't follow it."}], "rates": {"about": "Rates are by transition-state theory, from each named method's energies on r²SCAN+rVV10's structures, with a value for each temperature. The spread is the range of the methods' logarithms. rev-vdW-DF2 and optB88-vdW are close kin, so their agreement shows little. Gases are ideal, with their translation, rigid rotation, symmetry number and spin. Calculated vibrations are r²SCAN+rVV10's harmonic ones, of the whole molecule and of the surface's light atoms that it engages. A small imaginary one counts as real, and any under 50 cm⁻¹ is raised to that. Estimated vibrations come from a rule of ours, which turns a gas's rigid motions into soft vibrations and is fitted to calculated ones, so their prefactors are only typical ones. On 919 calculated states, most of them outside that fit, it misses the free energy's thermal part by 12% on average (about 13-fold in a rate at 280 °C), and by far more with bulky ligands, so it's shifted to match a like calculated state where there is one. Every site is taken to cover 0.2 nm², to match the calculated one, to ignore its neighbours and to trap each molecule that strikes it while it's empty. Desorption follows from that by detailed balance. “At once” marks a constant over kT/h, about 10¹³ s⁻¹, where this theory fails and no spread is given. A reaction's rate is how fast an unreacted site is converted for good, if that were its only reaction. A product can fall back until its by-product leaves, or until a further step uses it up, which is assumed to take a second. Only the time that a site spends unreacted is counted, so a rate can exceed that step's. The rate includes the wait for a molecule, so it can't exceed the collisions, and methods that all reach that limit may still differ on the barrier. Tunnelling, other conformers and a weakly bound molecule's free gliding are left out, so the spread isn't the whole error. These are single steps on an ideal face, and not rates of growth.", "celsius": [150, 250, 350, 450], "gas_pressure_Pa": 10, "log10_collisions_with_a_site_per_second": [4.1, 4.1, 4.0, 4.0], "the_whole_molecule": {"vibrations": "calculated", "entropy_of_adsorption_J_per_mol_K_at_250_C_and_1_bar": -222, "desorption": {"log10_prefactor_per_second_at_250_C": 19.5, "arrhenius_activation_energy_eV_at_250_C": {"r²SCAN+rVV10": 0.72, "optB88-vdW": 0.91, "HSE06-D3(BJ)": 0.8, "ωB97M-V": 0.81}, "log10_rate_constant_per_second": {"r²SCAN+rVV10": [10.9, 12.6, "at once", "at once"], "rev-vdW-DF2": [11.7, "at once", "at once", "at once"], "optB88-vdW": [8.6, 10.7, 12.1, 13.1], "HSE06-D3(BJ)": [10.0, 11.8, 13.0, "at once"], "ωB97M-V": [9.7, 11.6, 12.9, "at once"], "spread": [3.1, null, null, null]}}, "log10_share_of_sites_taken_if_it_did_not_react": {"r²SCAN+rVV10": [-6.8, -8.5, -9.6, -10.4], "rev-vdW-DF2": [-7.6, -9.2, -10.2, -10.9], "optB88-vdW": [-4.5, -6.7, -8.1, -9.1], "HSE06-D3(BJ)": [-5.8, -7.7, -9.0, -9.9], "ωB97M-V": [-5.6, -7.6, -8.8, -9.7], "spread": [3.1, 2.5, 2.1, 1.8]}}, "reactions": [{"equation": "N–H* + Hf(MeCp)₂Me(OMe) → N–Hf(MeCp)₂(OMe)* + CH₄", "vibrations": "calculated", "over_its_transition_state_from_the_bound_molecule": {"log10_prefactor_per_second_at_250_C": 11.5, "arrhenius_activation_energy_eV_at_250_C": {"r²SCAN+rVV10": 1.01, "rev-vdW-DF2": 1.01, "optB88-vdW": 1.03, "HSE06-D3(BJ)": 1.02, "ωB97M-V": 1.12}, "log10_rate_constant_per_second": {"r²SCAN+rVV10": [-0.6, 1.7, 3.3, 4.4], "rev-vdW-DF2": [-0.5, 1.8, 3.4, 4.5], "optB88-vdW": [-0.7, 1.6, 3.2, 4.4], "HSE06-D3(BJ)": [-0.6, 1.7, 3.3, 4.4], "ωB97M-V": [-1.8, 0.7, 2.4, 3.7], "spread": [1.3, 1.1, 1.0, 0.8]}}, "log10_reverse_rate_constant_per_second": {"r²SCAN+rVV10": [-11.8, -7.7, -4.9, -2.9], "rev-vdW-DF2": [-11.4, -7.3, -4.6, -2.6], "optB88-vdW": [-12.3, -8.1, -5.2, -3.2], "HSE06-D3(BJ)": [-12.5, -8.2, -5.4, -3.3], "ωB97M-V": [-13.4, -8.9, -6.0, -3.8], "spread": [2.0, 1.6, 1.4, 1.2]}, "desorption_of_its_by_product": {"log10_prefactor_per_second_at_250_C": 12.8, "arrhenius_activation_energy_eV_at_250_C": {"optB88-vdW": 0.03, "ωB97M-V": 0.01}, "log10_rate_constant_per_second": {"r²SCAN+rVV10": ["at once", 13.0, 13.0, 12.9], "rev-vdW-DF2": ["at once", "at once", "at once", 13.0], "optB88-vdW": [12.4, 12.5, 12.5, 12.5], "HSE06-D3(BJ)": [12.9, 12.9, 12.8, 12.8], "ωB97M-V": [12.6, 12.6, 12.6, 12.6], "spread": [null, null, null, 0.5]}}, "log10_chance_that_a_colliding_molecule_reacts_before_it_leaves": {"r²SCAN+rVV10": [-11.5, -10.8, -10.4, -10.0], "rev-vdW-DF2": [-12.2, -11.4, -10.9, -10.4], "optB88-vdW": [-9.3, -9.1, -8.9, -8.7], "HSE06-D3(BJ)": [-10.6, -10.1, -9.8, -9.5], "ωB97M-V": [-11.6, -10.9, -10.4, -10.1], "spread": [2.9, 2.3, 2.0, 1.7]}, "log10_rate_per_site_per_second_if_it_were_the_only_reaction": {"r²SCAN+rVV10": [-7.4, -6.8, -6.3, -6.0], "rev-vdW-DF2": [-8.1, -7.4, -6.8, -6.4], "optB88-vdW": [-5.2, -5.0, -4.9, -4.7], "HSE06-D3(BJ)": [-6.5, -6.1, -5.7, -5.5], "ωB97M-V": [-7.5, -6.8, -6.4, -6.1], "spread": [2.9, 2.4, 1.9, 1.7]}}, {"equation": "N–H* + Hf(MeCp)₂Me(OMe) → N–Hf(MeCp)₂Me* + MeOH", "vibrations": "calculated and estimated", "over_its_transition_state_from_the_bound_molecule": {"log10_prefactor_per_second_at_250_C": 11.4, "log10_rate_constant_per_second": {"r²SCAN+rVV10": [-1.3, 1.1, 2.8, 4.0], "rev-vdW-DF2": [-1.2, 1.2, 2.9, 4.1], "optB88-vdW": [-1.2, 1.2, 2.9, 4.1], "HSE06-D3(BJ)": [-0.9, 1.5, 3.1, 4.2], "ωB97M-V": [-1.3, 1.1, 2.8, 4.0], "spread": [0.4, 0.4, 0.3, 0.2]}}, "log10_rate_per_site_per_second_if_it_were_the_only_reaction": {"r²SCAN+rVV10": [-8.1, -7.4, -6.9, -6.5], "rev-vdW-DF2": [-8.8, -7.9, -7.3, -6.8], "optB88-vdW": [-5.7, -5.4, -5.2, -5.0], "HSE06-D3(BJ)": [-6.7, -6.2, -5.9, -5.6], "ωB97M-V": [-6.9, -6.4, -6.1, -5.8], "spread": [3.1, 2.5, 2.1, 1.8]}}, {"equation": "Si–H* + Hf(MeCp)₂Me(OMe) → Si–Hf(MeCp)₂(OMe)* + CH₄", "vibrations": "calculated and estimated", "over_its_transition_state_from_the_bound_molecule": {"log10_prefactor_per_second_at_250_C": 11.5, "log10_rate_constant_per_second": {"r²SCAN+rVV10": [-6.3, -2.9, -0.6, 1.1], "rev-vdW-DF2": [-5.3, -2.1, 0.1, 1.7], "optB88-vdW": [-6.6, -3.1, -0.8, 0.9], "HSE06-D3(BJ)": [-4.8, -1.6, 0.5, 2.0], "ωB97M-V": [-9.2, -5.2, -2.5, -0.6], "spread": [4.4, 3.6, 3.0, 2.6]}}, "log10_rate_per_site_per_second_if_it_were_the_only_reaction": {"r²SCAN+rVV10": [-13.1, -11.4, -10.2, -9.3], "rev-vdW-DF2": [-12.9, -11.3, -10.1, -9.3], "optB88-vdW": [-11.1, -9.8, -8.9, -8.2], "HSE06-D3(BJ)": [-10.6, -9.4, -8.5, -7.9], "ωB97M-V": [-14.8, -12.8, -11.4, -10.3], "spread": [4.2, 3.4, 2.9, 2.4]}}]}, "notes_on_the_results": {"doubts": ["The bound molecule comes within 2.5 Å of its periodic image, so its energy includes that contact."]}, "run_times": ["placing of the adsorbate's starts, by geometry alone: 7 s on 4 vCPUs (AMD EPYC).", "relaxations with a learned potential, and not DFT, 2 runs (124 atoms): 2 to 57 s each on one shared H100.", "anneals by molecular dynamics, and relaxations with a learned potential, and not DFT, 4 runs (118 to 124 atoms): 43 to 80 s each on one shared H100.", "search for poses with the learned potential PET-MAD-S 1.6.0 and D3 (124 atoms): 1,602 s on 16 vCPUs (AMD EPYC).", "r²SCAN+rVV10 relaxation, with the learned potential PET-MAD choosing the steps, 18 runs (88 to 124 atoms): 63 to 601 s each on 16 vCPUs (AMD EPYC, Intel Xeon).", "r²SCAN+rVV10 single point, with a search for lower electronic states, 21 runs (88 to 124 atoms): 84 to 539 s each on 16 vCPUs (AMD EPYC, Intel Xeon).", "r²SCAN+rVV10 relaxation of a molecule in the DFT code, with the learned potential PET-MAD choosing the steps (36 atoms): 74 s on 16 vCPUs (AMD EPYC).", "r²SCAN+rVV10 single point of a molecule in the DFT code, with a search for lower electronic states (36 atoms): 57 s on 16 vCPUs (AMD EPYC).", "search for the step's paths with the learned potential PET-MAD and D3(BJ), 6 runs (124 atoms): 3,747 to 7,203 s each on 16 vCPUs (AMD EPYC, Intel Xeon).", "first guesses at the step's saddles with the learned potential PET-MAD and D3(BJ), 6 runs (124 atoms): 428 to 896 s each on 16 vCPUs (AMD EPYC, Intel Xeon).", "searches for saddles and their ends with a learned potential, and not DFT, 18 runs (124 atoms): 13 to 369 s each on one shared H100.", "turning groups about their bonds, with no energies, 6 runs: 2 to 3 s each on 4 vCPUs (Intel Xeon).", "checks of the proposed structures with the learned potential PET-MAD and D3(BJ), 6 runs (124 atoms): 341 to 890 s each on 8 vCPUs (AMD EPYC).", "r²SCAN+rVV10 search for saddles and their ends in the DFT code, with the learned potential PET-MAD choosing the steps, 3 runs (124 atoms): 1,141 to 5,618 s each on 32 vCPUs (AMD EPYC).", "r²SCAN+rVV10 relaxation of a molecule in the DFT code, with the learned potential PET-MAD choosing the steps, 3 runs (5 to 6 atoms): 31 to 48 s each on 8 vCPUs (AMD EPYC, Intel Xeon).", "r²SCAN+rVV10 single point of a molecule in the DFT code, with a search for lower electronic states, 3 runs (5 to 6 atoms): 49 to 52 s each on 8 vCPUs (AMD EPYC, Intel Xeon).", "rev-vdW-DF2 single point, with a search for lower electronic states, 4 runs (88 to 124 atoms): 82 to 220 s each on 16 vCPUs (AMD EPYC, Intel Xeon).", "optB88-vdW single point, with a search for lower electronic states, 4 runs (88 to 124 atoms): 92 to 528 s each on 16 vCPUs (AMD EPYC, Intel Xeon).", "HSE06-D3(BJ) single point, with a search for lower electronic states, 4 runs (88 to 124 atoms): 359 to 1,306 s each on 16 vCPUs (AMD EPYC, Intel Xeon).", "a run of the DFT code that needed more memory, 4 runs (118 to 124 atoms): 1,140 to 4,344 s each on 16 vCPUs (AMD EPYC, Intel Xeon).", "ωB97M-V single point, with a search for lower electronic states, 2 runs (118 to 119 atoms): 1,937 to 2,255 s each on 32 vCPUs (AMD EPYC, Intel Xeon).", "rev-vdW-DF2 single point of a molecule in the DFT code, with a search for lower electronic states (36 atoms): 27 s on 16 vCPUs (AMD EPYC).", "optB88-vdW single point of a molecule in the DFT code, with a search for lower electronic states (36 atoms): 40 s on 16 vCPUs (Intel Xeon).", "HSE06-D3(BJ) single point of a molecule in the DFT code, with a search for lower electronic states (36 atoms): 16 s on one H200.", "ωB97M-V single point of a molecule in the DFT code, with a search for lower electronic states (36 atoms): 22 s on one H200.", "rev-vdW-DF2 single point of a molecule in the DFT code, with a search for lower electronic states, 3 runs (5 to 6 atoms): 21 to 38 s each on 8 vCPUs (AMD EPYC, Intel Xeon).", "optB88-vdW single point of a molecule in the DFT code, with a search for lower electronic states, 3 runs (5 to 6 atoms): 14 to 42 s each on 8 vCPUs (AMD EPYC, Intel Xeon).", "HSE06-D3(BJ) single point of a molecule in the DFT code, with a search for lower electronic states, 3 runs (5 to 6 atoms): 21 to 40 s each on 8 vCPUs (AMD EPYC, Intel Xeon).", "ωB97M-V single point of a molecule in the DFT code, with a search for lower electronic states, 3 runs (5 to 6 atoms): 46 to 114 s each on 8 vCPUs (AMD EPYC, Intel Xeon).", "ωB97M-V single point, with a search for lower electronic states, 2 runs (88 to 124 atoms): 2,310 to 4,368 s each on 16 vCPUs (AMD EPYC, Intel Xeon).", "rev-vdW-DF2 single points on 4 structures in the DFT code, with a search for lower electronic states, 3 runs (124 atoms): 329 to 433 s each on 16 vCPUs (AMD EPYC).", "optB88-vdW single points on 4 structures in the DFT code, with a search for lower electronic states, 3 runs (124 atoms): 297 to 1,180 s each on 16 vCPUs (AMD EPYC, Intel Xeon).", "HSE06-D3(BJ) single points on 4 structures in the DFT code, with a search for lower electronic states, 3 runs (124 atoms): 2,319 to 4,293 s each on 16 vCPUs (AMD EPYC, Intel Xeon).", "ωB97M-V single points on 4 structures in the DFT code, with a search for lower electronic states (124 atoms): 9,838 s on 16 vCPUs (AMD EPYC).", "ωB97M-V single points on 4 structures in the DFT code, with a search for lower electronic states, 2 runs (124 atoms): 5,135 to 10,103 s each on 32 vCPUs (AMD EPYC, Intel Xeon).", "r²SCAN+rVV10 force constants by finite differences in the DFT code, 19 runs (36 to 124 atoms): 149 to 4,405 s each on 16 vCPUs (AMD EPYC, Intel Xeon).", "r²SCAN+rVV10 force constants by finite differences in the DFT code (5 atoms): 80 s on 8 vCPUs (AMD EPYC)."]}